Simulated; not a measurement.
{"formula": "Li2BiIrO6", "space_group": "R3", "property": "magnetic ground state among collinear orders", "method": {"name": "r²SCAN", "program": "dft", "known_error": "On insulators without a U in our tests, it told rightly whether a magnet has a net moment or is an antiferromagnet in 124 of 135, missed measured ordered moments by 0.4 μB on average, and gave an order to 9 of 22 that really have none. Its competing phases and elements may have used any of our builds. Put on one zero, their energies agreed within 0.13 meV per atom in nine of ten, but about one magnetic run in fifty ended in another state."}, "notes": ["The moments are spins alone, and a site's is that within a sphere whose radius is about 0.4 of its atom's shortest bond. That holds only a third to three quarters of a 4d or 5d ion's spin.", "A label such as O1 counts that element's sites, in the structure's order.", "The values with spin–orbit coupling rest on a further run, with no atom moved and the spins started along c. All the others leave it out.", "The magnetic orders were compared without spin–orbit coupling, which is strong on Ir, and can change which is lowest."], "caution": "Some of these results are doubtful; see the notes after them.", "values": {"magnetic_order": "ferromagnetic", "kind_of_order_is_decided_in_this_method": true, "net_moment_μB_per_formula_unit": 2.0, "magnetisation_T": 0.21, "site_moments_μB": {"Ir": 0.86, "O1": 0.17, "O2": 0.06}, "with_spin_orbit": {"sizes_of_spin_moments_μB": {"Ir": 0.76, "O": 0.11}, "net_spin_moment_μB_per_formula_unit": 1.81}, "without_it_on_the_same_k_points": {"sizes_of_spin_moments_μB": {"Ir": 0.86, "O": {"from": 0.06, "to": 0.17}}, "net_spin_moment_μB_per_formula_unit": 2.0}, "list_of_orders": [{"order": "parallel spins", "energy_meV_per_magnetic_atom": 0}, {"order": "spins opposed in 1/3 of the Ir–Ir pairs at 5.21 Å and 1/6 at 5.53 Å", "energy_meV_per_magnetic_atom": 34}, {"order": "spins opposed in 2/3 of the Ir–Ir pairs at 5.21 Å and 1/3 at 5.53 Å", "energy_meV_per_magnetic_atom": 45}, {"order": "spins opposed in none of the Ir–Ir pairs at 5.21 Å and all at 5.53 Å", "energy_meV_per_magnetic_atom": 56}]}, "structure": {"cell": {"a": 5.206, "c": 13.912}, "sites": [["Li", "3a", 0, 0, 0], ["Li", "3a", 0, 0, 0.498], ["Bi", "3a", 0, 0, 0.2147], ["Ir", "3a", 0, 0, 0.7057], ["O", "9b", 0.0183, 0.3244, 0.7753], ["O", "9b", 0.0165, 0.7185, 0.616]], "relaxed_in": "r²SCAN", "starting_structure": "a calculated one from the Alexandria database"}, "ground_state": {"method": "r²SCAN", "program": "dft", "energy_above_hull_meV_per_atom": 43}, "notes_on_the_results": {"notes": ["By their coarse meshes of k-points, the list's energies can be several meV off.", "This is the lowest state found from six collinear starts. The list's distances and energies, per Ir, are from rougher runs with fewer k-points, on the structure relaxed from parallel spins. With the two compared states relaxed and with the full k-points, the best other state of short period (spins opposed in 2/3 of the pairs at 5.21 Å and 1/3 at 5.53 Å) lies 38 meV per Ir higher. An order that turns over less often, as with two layers up and two down, or unevenly, as with one spin in four, lies closer to parallel spins, at +30 meV per Ir with the full k-points, but isn't counted as the best other state. The list leaves out further states, from +58 up.", "Without a U, the gap in r²SCAN of a compound with moments on an open d shell can be several times too narrow."]}}